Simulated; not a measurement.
{"formula": "Zn2AlCr3Se8", "space_group": "R-3m", "property": "phonon spectrum", "method": {"name": "harmonic phonons by finite displacements in r²SCAN", "program": "The DFT code for the forces and phonopy 4.13 for the interpolation, with our own scripts for the force constants and sums", "known_error": "In our tests of r²SCAN on magnetic insulators, mostly with a U, the highest optical frequency at Γ, without any longitudinal shift, was typically 1% from the measured one and at worst 35% (17 crystals), and the entropy, which lacks the spins' part, up to 22% too low (4)."}, "notes": ["The force constants are from frozen waves at 4 distinct wavevectors, on a superlattice that is at least 14 Å across.", "The LO–TO splitting is from Born charges and ε∞ found by perturbation theory with PBEsol+U, on the crystal as relaxed in PBEsol+U, with a U of 2.8 eV on Cr, so the longitudinal modes and the highest frequency are less sure than the rest.", "The optical frequencies at Γ are without the shift of the longitudinal modes.", "The sums over the modes are given whether or not the crystal survives to each temperature, and leave out anharmonicity, thermal expansion and the spins' part.", "An instability between the calculated wavevectors could be missed, as could a weak one to a uniform strain.", "The Debye temperature is that of a Debye spectrum with the same mean frequency, and can lie far from the usual one, which rests on the sound waves.", "The dispersion's lines are in the reciprocal axes of the conventional cell, and run from Γ up to the wave that doubles the primitive cell. A point with * is interpolated, which is least sure for the lowest branches, and can make a real mode imaginary. At ζ = 0 the longitudinal modes have their shift for that direction.", "Wavevectors q are in the reciprocal axes of the conventional cell.", "The remaining notes are on the crystal's structure and ground state.", "r²SCAN can choose the wrong magnetic order, or give one to a crystal that really has none."], "caution": "The crystal's structure or ground state is in some doubt; see the notes after the results.", "structure": {"cell": {"a": 7.462, "c": 18.253}, "sites": [["Zn", "6c", 0, 0, 0.3758], ["Al", "3a", 0, 0, 0], ["Cr", "9d", 0.5, 0, 0.5], ["Se", "6c", 0, 0, 0.2409], ["Se", "18h", 0.1542, 0.8458, 0.0866]], "relaxed_in": "r²SCAN", "starting_structure": "a calculated one, made by putting other elements into a structure from the Materials Project or the Crystallography Open Database and relaxing it with the learned potential PET-OMat"}, "values": {"has_imaginary_modes": false, "highest_frequency_cm-1": 350, "optical_frequencies_at_gamma_cm-1": [94, 94, 95, 97, 97, 99, 107, 107, 108, 138, 138, 145, 148, 148, 150, 150, 178, 178, 180, 195, 200, 200, 213, 218, 218, 219, 232, 237, 237, 243, 245, 245, 267, 267, 278, 291, 312, 312, 333], "highest_longitudinal_frequency_at_gamma_cm-1": 345, "frequencies_at_zone_boundary_cm-1": {"q = (0, 0, 3/2)": [54, 54, 75, 75, 90, 99, 99, 108, 114, 127, 131, 131, 133, 143, 143, 153, 153, 153, 153, 156, 173, 173, 182, 199, 199, 202, 216, 216, 228, 237, 237, 237, 243, 261, 261, 271, 271, 273, 273, 275, 296, 350], "q = (1/2, 0, 1/2)": [56, 56, 74, 75, 89, 95, 97, 107, 119, 123, 129, 131, 131, 138, 139, 146, 149, 154, 155, 161, 171, 175, 185, 201, 203, 206, 209, 210, 232, 236, 240, 241, 242, 250, 253, 263, 266, 276, 288, 292, 310, 325], "q = (0, 1/2, 1)": [74, 74, 78, 78, 103, 104, 105, 109, 121, 123, 124, 125, 129, 131, 145, 147, 147, 153, 153, 155, 172, 173, 189, 194, 202, 205, 208, 209, 236, 237, 240, 240, 248, 250, 263, 267, 269, 273, 281, 285, 294, 320]}, "dispersion_cm-1": {"(ζ, 0, 0)": {"ζ = 0": [0, 0, 0, 94, 95, 96, 97, 97, 99, 107, 107, 108, 138, 138, 145, 148, 149, 150, 150, 178, 178, 180, 195, 200, 203, 213, 218, 218, 219, 232, 237, 237, 243, 245, 245, 267, 278, 279, 291, 312, 317, 333], "ζ = 3/4*": [51, 64, 78, 90, 92, 97, 101, 105, 106, 109, 113, 134, 138, 147, 147, 151, 152, 153, 157, 158, 165, 173, 188, 195, 202, 206, 212, 214, 232, 237, 238, 240, 241, 252, 257, 264, 271, 278, 283, 287, 302, 334], "ζ = 3/2": [74, 74, 78, 78, 103, 104, 105, 109, 121, 123, 124, 125, 129, 131, 145, 147, 147, 153, 153, 155, 172, 173, 189, 194, 202, 205, 208, 209, 236, 237, 240, 240, 248, 250, 263, 267, 269, 273, 281, 285, 294, 320]}, "(ζ, ζ, 0)": {"ζ = 0": [0, 0, 0, 94, 95, 96, 97, 97, 99, 107, 107, 108, 138, 138, 145, 148, 149, 150, 150, 178, 178, 180, 195, 200, 203, 213, 218, 218, 219, 232, 237, 237, 243, 245, 245, 267, 278, 279, 291, 312, 317, 333], "ζ = 1/3*": [66, 75, 82, 86, 93, 95, 102, 106, 107, 116, 126, 129, 136, 143, 146, 147, 150, 153, 155, 158, 161, 172, 191, 194, 205, 206, 207, 209, 234, 237, 239, 242, 244, 255, 258, 262, 267, 276, 283, 289, 307, 315], "ζ = 1/2": [74, 74, 78, 78, 103, 104, 105, 109, 121, 123, 124, 125, 129, 131, 145, 147, 147, 153, 153, 155, 172, 173, 189, 194, 202, 205, 208, 209, 236, 237, 240, 240, 248, 250, 263, 267, 269, 273, 281, 285, 294, 320]}, "(0, 0, ζ)": {"ζ = 0": [0, 0, 0, 94, 94, 95, 97, 97, 99, 107, 107, 108, 138, 138, 145, 148, 148, 150, 150, 178, 178, 180, 197, 200, 200, 217, 218, 218, 219, 232, 237, 237, 243, 245, 245, 267, 267, 291, 292, 312, 312, 345], "ζ = 3/4*": [33, 33, 70, 87, 87, 94, 99, 99, 104, 109, 115, 115, 142, 142, 151, 151, 151, 153, 153, 168, 175, 175, 190, 199, 199, 204, 217, 217, 226, 237, 237, 239, 241, 249, 249, 267, 267, 284, 294, 299, 299, 347], "ζ = 3/2": [54, 54, 75, 75, 90, 99, 99, 108, 114, 127, 131, 131, 133, 143, 143, 153, 153, 153, 153, 156, 173, 173, 182, 199, 199, 202, 216, 216, 228, 237, 237, 237, 243, 261, 261, 271, 271, 273, 273, 275, 296, 350]}}, "density_of_states": {"bin_width_cm-1": 20, "percent_of_modes": [0, 1, 2, 4, 9, 9, 7, 15, 6, 5, 9, 8, 9, 7, 5, 3, 1, 0]}, "mean_frequency_cm-1": 181, "mean_frequency_by_element_cm-1": {"Zn": 143, "Al": 263, "Cr": 229, "Se": 163}, "debye_temperature_of_the_mean_frequency_K": 347, "widest_gap_cm-1": 0, "zero_point_energy_meV_per_atom": 33.7, "vibrational_free_energy_meV_per_atom": {"50 K": 33, "100 K": 30, "200 K": 13, "298 K": -15, "600 K": -142, "1000 K": -371}, "vibrational_entropy_J_per_K_mol_atoms": {"50 K": 2.7, "100 K": 9.8, "200 K": 22.6, "298 K": 31.5, "600 K": 48.3, "1000 K": 60.9}, "isochoric_heat_capacity_J_per_K_mol_atoms": {"50 K": 6.1, "100 K": 14.8, "200 K": 21.4, "298 K": 23.2, "600 K": 24.5, "1000 K": 24.8}, "isochoric_specific_heat_at_298_K_J_per_g_K": 0.344, "mean_on_site_force_constant_N_per_m": {"Zn": 90, "Al": 119, "Cr": 175, "Se": 139}, "rms_displacement_along_one_axis_at_298_K_Å": {"Zn": 0.096, "Al": 0.093, "Cr": 0.079, "Se": 0.081}, "rms_displacement_along_one_axis_at_0_K_Å": {"Zn": 0.046, "Al": 0.053, "Cr": 0.042, "Se": 0.04}, "rms_displacement_by_axis_at_298_K_Å": {"Zn": {"c": 0.097, "perpendicular to c": 0.096}, "Al": {"c": 0.086, "perpendicular to c": 0.096}, "Cr": {"c": 0.079, "perpendicular to c": 0.079}, "Se": {"c": 0.081, "perpendicular to c": 0.082}}}, "ground_state": {"method": "r²SCAN", "program": "dft", "energy_above_hull_meV_per_atom": 6, "magnetic_order": "antiferromagnetic"}, "notes_on_the_results": {"notes": ["The zone's boundary is listed only where a wave doubles the cell. The softest mode there has 68% of its kinetic energy on Se and 23% on Cr, and moves the atoms mostly perpendicular to c.", "The spectrum has no gap wider than 6 cm⁻¹.", "The forces are those of its calculated antiferromagnetic order at 0 K.", "The remaining notes are on the crystal's structure and ground state.", "Without a U, the gap in r²SCAN of a compound with moments on an open d shell can be several times too narrow."]}, "run_times": {"this_property": ["r²SCAN single point, 48 runs (spin-polarised): from 16 s (28 atoms, 64 k-points) to 1.9 min (56 atoms, 32 k-points) on 16 vCPUs, summing to 59 min.", "PBEsol+U single point (28 atoms, 25 k-points, spin-polarised): 16 s on 4 vCPUs (AMD EPYC).", "PBEsol+U single point, 2 runs (28 atoms, spin-polarised): 9 s (64 k-points) and 26 s (128 k-points) on 16 vCPUs (AMD EPYC).", "PBEsol+U relaxation (28 atoms, 32 k-points, spin-polarised, 5 steps): 17 s on 16 vCPUs (AMD EPYC).", "PBEsol+U single point with band energies, 2 runs (28 atoms, 64 k-points, spin-polarised): 24 s (bands at 20 k-points) and 30 s (bands at 40 k-points) on 16 vCPUs (AMD EPYC).", "PBEsol+U DFPT permittivity and Born charges with their ground state (28 atoms, 49 k-points, further k-points of its own for the field's response, spin-polarised): 1.8 min on 16 vCPUs (AMD EPYC).", "phonopy, phonon spectrum and thermal properties from given force constants (14 atoms): 3 s on 4 vCPUs (AMD EPYC).", "phonopy, phonon density of states from given force constants (14 atoms): 2 s on 4 vCPUs (AMD EPYC).", "phonopy, phonon dispersion from given force constants (14 atoms): 1 s on 4 vCPUs (AMD EPYC).", "Together these used 17 vCPU-hours."]}}